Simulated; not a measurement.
{"formula": "HfFeP", "space_group": "Pnma", "property": "magnetic ground state among collinear orders", "method": {"name": "r²SCAN", "program": "dft", "known_error": "On metals of V to Ni other than oxides and halides in our tests, it told rightly whether a magnet has a net moment or is an antiferromagnet in 82 of 96, made strong magnets' net moments 14% too large on average, and gave moments to 13 of 22 that have no magnetic order. Its competing phases and elements may have used one too. Put on one zero, their energies agreed within 0.13 meV per atom in nine of ten, but about one magnetic run in fifty ended in another state."}, "notes": ["The moments are spins alone, and a site's is that within a sphere whose radius is about 0.4 of its atom's shortest bond.", "The values with spin–orbit coupling rest on a further run, with no atom moved and the spins started along c. All the others leave it out.", "r²SCAN puts the magnetic metals Cr, Fe and Co too low in energy beside many of their compounds, so one that has been made can seem unstable, most of all where that element is among its competing phases.", "r²SCAN can give a metal moments that are too large, or that the real one lacks, and can choose the wrong order."], "caution": "Some of these results are doubtful; see the notes after them.", "structure": {"cell": {"a": 6.339, "b": 3.553, "c": 7.484}, "sites": [["Hf", "4c", 0.032, 0.25, 0.1732], ["Fe", "4c", 0.1334, 0.25, 0.5642], ["P", "4c", 0.2677, 0.25, 0.8746]], "relaxed_in": "r²SCAN", "starting_structure": "a calculated one from the Materials Project"}, "values": {"magnetic_order": "antiferromagnetic", "kind_of_order_is_decided_in_this_method": true, "net_moment_μB_per_formula_unit": 0.0, "site_moments_μB": {"Fe": [2.13, -2.13]}, "with_spin_orbit": {"sizes_of_spin_moments_μB": {"Fe": 2.13}}, "without_it_on_the_same_k_points": {"sizes_of_spin_moments_μB": {"Fe": 2.13}}, "list_of_orders": [{"order": "the ground state's order (spins opposed in none of the Fe–Fe pairs at 2.63 Å and all at 4.22 Å)", "energy_meV_per_magnetic_atom": -99}, {"order": "spins opposed in none of the Fe–Fe pairs at 2.63 Å and half at 4.22 Å", "energy_meV_per_magnetic_atom": -69}, {"order": "spins opposed in all of the Fe–Fe pairs at 2.63 Å and all at 4.22 Å", "energy_meV_per_magnetic_atom": -10.9}, {"order": "spins opposed in half of the Fe–Fe pairs at 2.63 Å and none at 4.22 Å", "energy_meV_per_magnetic_atom": -6.2}, {"order": "parallel spins", "energy_meV_per_magnetic_atom": 0}]}, "ground_state": {"method": "r²SCAN", "program": "dft", "energy_above_hull_meV_per_atom": 19}, "notes_on_the_results": {"notes": ["By their coarse meshes of k-points, the list's energies can be several meV off.", "The crystal lies 19 meV per atom above another structure of this formula, one built by analogy with a form of HfRuP, in space group P-62m.", "Spins are parallel out to 3.55 Å, and opposed in all of the Fe–Fe pairs at 4.22 Å and in all at 4.40 Å. The spins form (100) layers 1.5 to 1.7 Å apart, two up and two down.", "This is the lowest state found from 32 collinear starts. The list's distances and energies, per Fe, are from rougher runs with fewer k-points, on one structure close to the final one. With the two compared states relaxed and with the full k-points, this state lies 49 meV per Fe below parallel spins. The list leaves out further states, from +71 up."]}}